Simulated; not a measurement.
{"formula": "Sb2Te2Se", "space_group": "R-3m", "property": "point defect", "of": {"defect": "V on Sb's site"}, "method": {"name": "DD-RSH-CAM supercell at one k-point, with the atoms held where r²SCAN+rVV10 left them after a search in PBEsol, and corrected for its size", "program": "VASP 6.6.1, with our DFT code for the band gap and the permittivities, and pydefect 0.10.1 for the correction", "known_error": "Only four levels of V to Ni in semiconductors were checked, which were 0.5 eV from measured ones on average and up to 1.2."}, "notes": ["Those differ slightly, which adds to the error of any difference between the runs, and can by itself fail a check.", "Where V has a partly filled d or f shell, its levels are less sure, since its structures and spins are r²SCAN's, and a hybrid too can misplace such a shell.", "Only the nearest neighbours are listed, so longer bonds may be left out.", "The remaining notes are on the crystal's structure and ground state.", "The ground state's two gaps alone don't show whether spin–orbit coupling has inverted the bands.", "Without spin–orbit coupling, a narrow gap in r²SCAN+rVV10 of a compound of Sb, Te, Hg or Tl can be too wide as well as too narrow.", "With spin–orbit coupling a gap in r²SCAN+rVV10 is usually too narrow, unless the bands are inverted, so it needn't be nearer the real one than the gap without."], "caution": "Some of these results are doubtful; see the notes after them.", "structure": {"cell": {"a": 4.199, "c": 30.499}, "sites": [["Sb", "6c", 0, 0, 0.3919], ["Te", "6c", 0, 0, 0.218], ["Se", "3a", 0, 0, 0]], "relaxed_in": "r²SCAN+rVV10", "starting_structure": "a measured one from the Crystallography Open Database"}, "values": {"host_band_gap_eV": 0.21, "stable_charges": [0, -1], "further_charges_may_be_stable": true, "transition_levels": [{"charges": "0/-1", "above_valence_band_eV": null, "below_conduction_band_eV": null}]}, "ground_state": {"method": "r²SCAN+rVV10", "program": "our DFT code", "energy_above_hull_meV_per_atom": 0, "magnetic_order": "none"}, "notes_on_the_results": {"notes": ["Charges from +2 to −2 were calculated, in a supercell of 50 atoms whose images lie 11.1 Å apart. There, at one mean-value k-point, away from Γ, VASP relaxed 25 defect structures with PBEsol, and then, with r²SCAN+rVV10, the best at each charge that the defect held. A relaxation stops, often at its first step in the second functional, once it is predicted to gain under 4 meV more in the first or 8 meV in the second, and that gain is counted. One that runs out of steps may have up to 50 meV left. The size correction (after Kumagai and Oba) uses a static permittivity of 20 to 151 by axis, from our DFT code's perturbation theory with r²SCAN. That functional gives this crystal a direct gap of only 0.21 eV, so the permittivity is a rough one, from a coarse k-mesh that avoids the points of high symmetry.", "VASP then ran DD-RSH-CAM on three of the defect's structures and on the perfect cell, with the atoms held. Those are the states that were stable in r²SCAN or might become so, and the hybrid hasn't tested any other charge. The valence-band top is the perfect cell's highest level, moved by r²SCAN's step from its k-point to the true top, and the gap of 0.2 eV is DD-RSH-CAM's by our DFT code. These values leave out spin–orbit coupling, which narrows the ground state's gap by 0.11 eV. DD-RSH-CAM's share of exact exchange falls from 100% at short range to 4% at long range, which is the inverse of the crystal's electronic permittivity, and is half way between at 0.4 Å.", "As the Fermi level rises through the gap, the defect's charge goes from 0 to −1. (0/−1) isn't settled: at a charge of 0, a further hole may well be held like the one before it, but this method can't show by how much. It isn't known whether the defect can turn positive.", "Counting from the valence-band top, the study from r²SCAN+rVV10's energies, in HSE06's gap of 0.3 eV, has (0/−1) at 0.07 eV. That puts (0/−1) 0.28 eV below HSE06's conduction-band bottom.", "At a charge of −1, with three unpaired electrons and 90% of the atoms' spin on one V, it has 3 Se at 2.70 Å and 3 Te at 2.86 to 2.89 Å, where Sb had 3 Te at 2.98 Å and 3 Se at 3.01 Å.", "In DD-RSH-CAM some of the charge is in a band at a charge of +1, so that state is left out.", "These further numbers aren't settled. By DD-RSH-CAM's own states, at +1, 0 and −1, (0/−1) lies 0.03 eV inside the valence band.", "The remaining notes are on the crystal's structure and ground state.", "Learned potentials relaxed some other structures of this formula and put them higher, and DFT didn't calculate them, so one may still be lower."]}, "run_times": {"this_property": ["Our DFT code, r²SCAN DFPT permittivity and Born charges with their ground state (5 atoms, 338 k-points, further k-points of its own for the field's response): 42 s on 16 vCPUs (AMD EPYC).", "Our DFT code, RPA@r²SCAN dielectric matrix at one q-point with its ground state (5 atoms, 4 k-points, 648 empty bands, 150 eV screening cutoff): 6 s on 16 vCPUs (AMD EPYC).", "Our DFT code, DD-RSH-CAM single point (5 atoms, 100 k-points): 19 s on 16 vCPUs (AMD EPYC).", "Our DFT code, DD-RSH-CAM's screened stand-in single point with band energies, 4 runs (5 atoms, 100 k-points): from 35 s to 47 s (both of those: bands at 3 k-points) on 16 vCPUs (AMD EPYC), summing to 2.6 min.", "Our DFT code, r²SCAN single point, 2 runs (5 atoms): 6 s (100 k-points) and 8 s (338 k-points) on 4 vCPUs (AMD EPYC).", "Our DFT code, r²SCAN single point with band energies, 4 runs (5 atoms): from 3 s (121 k-points, bands at 4 k-points) to 10 s (169 k-points, bands at 88 k-points) on 4 vCPUs (AMD EPYC), summing to 22 s.", "Our DFT code, HSE06 single point with band energies, 4 runs (5 atoms, 100 k-points): from 37 s (bands at 3 k-points) to 56 s (bands at 4 k-points) on 16 vCPUs (AMD EPYC), summing to 3.1 min.", "Our DFT code, r²SCAN DFPT permittivity and Born charges with their ground state (5 atoms, 64 k-points): 3.5 min on 4 vCPUs (AMD EPYC).", "Our DFT code, r²SCAN DFPT Γ-point phonons with their ground state (5 atoms, 64 k-points): 4.2 min on 4 vCPUs (AMD EPYC).", "pydefect, finite-size charge corrections, 24 runs: 2 to 4 s each on 4 vCPUs, summing to 59 s.", "Its runs, timed or not, include those on the perfect crystal, and the semilocal search for the defect's structures."]}}